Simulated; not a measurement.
{"formula": "K3PuV2O8", "space_group": "C2/m", "property": "Bader charges", "method": {"name": "r²SCAN+U (U = 1 eV on Pu and 1 eV on V), with Bader's analysis of the density", "program": "our DFT code", "known_error": "In our tests on over 100 crystals, our DFT code's and VASP's mean charges of an element differed by 0.01 e in the median, and by about 0.3 e at most, in perchlorates, where our DFT code's match a calculation with all the electrons."}, "notes": ["Sites are numbered by element in the order of the structure's list, and are given only where an element's atoms differ by 0.05 e or more.", "A Bader charge is not an oxidation state: in a salt it's usually smaller, and in an alloy it also counts how the atoms share the space.", "Our own script averages the atoms' charges, and gives any maximum of the density on a bond between two like atoms of a non-metal or metalloid to those atoms.", "The values leave out spin–orbit coupling.", "The remaining notes are on the crystal's structure and ground state.", "An order of f orbitals can distort a crystal far more here than it really does.", "With spin–orbit coupling a gap in r²SCAN+U is usually too narrow, so it needn't be nearer the real one than the gap without.", "r²SCAN+U can choose the wrong magnetic order, or give one to a crystal that really has none."], "caution": "The crystal's structure or ground state is in some doubt; see the notes after the results.", "structure": {"cell": {"a": 9.871, "b": 5.99, "c": 7.961, "beta": 90.65}, "sites": [["K", "2a", 0, 0, 0], ["K", "4i", 0.3099, 0, 0.2294], ["Pu", "2c", 0, 0, 0.5], ["V", "4i", 0.3473, 0, 0.7217], ["O", "4i", 0.2316, 0, 0.5593], ["O", "4i", 0.2617, 0, 0.9011], ["O", "8j", 0.0506, 0.2632, 0.2874]], "relaxed_in": "r²SCAN+U (U = 1 eV on Pu and 1 eV on V)", "starting_structure": "a calculated one from the Alexandria database"}, "values": {"mean_charges_e": {"K": 0.86, "Pu": 2.22, "V": 2.24, "O": -1.16}, "charges_of_unlike_sites_e": {"O1": -1.16, "O2": -1.08, "O3": -1.21}, "mean_basin_volumes_Å3": {"K": 19.8, "Pu": 18.9, "V": 7.6, "O": 17.6}}, "ground_state": {"method": "r²SCAN+U", "program": "our DFT code", "energy_above_hull_meV_per_atom": 8, "magnetic_order": "ferromagnetic", "kind_of_order_is_decided_in_this_method": false}, "notes_on_the_results": {"notes": ["The remaining notes are on the crystal's structure and ground state.", "The crystal's relaxation moved far from the starting structure.", "The crystal's relaxation began in space group P-3m1 with 14 atoms in the primitive cell, and didn't keep that symmetry.", "The ground state's moments on plutonium are the spins alone, without the orbital moments that spin–orbit coupling brings. The real moments on plutonium, and their order, may be quite different, or they may vanish.", "The magnetic order is undecided, since the lowest states are too close to rank with confidence."]}, "run_times": {"this_property": ["Our DFT code, r²SCAN+U single point with Bader charges (14 atoms, 196 k-points, spin-polarised): 59 s on 16 vCPUs (Intel Xeon)."]}}